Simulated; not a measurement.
{"formula": "Gd3SbO3", "space_group": "C2/m", "property": "band gap and magnetic moments under pressure", "method": {"name": "r²SCAN, from cells of slightly less and more volume with the shape and atoms relaxed, at 0 K", "program": "dft", "known_error": "In our tests of r²SCAN on nine mostly stiff crystals without moments, the gap's dE/d ln V was on average 1.0 eV from the measured one and its dE/dP 7 meV per GPa, though a soft crystal's error per GPa can be many times that, and those tests say nothing of a magnet's slopes."}, "notes": ["The slopes leave out spin–orbit coupling, which can change them.", "The remaining notes are on the crystal's structure and ground state.", "r²SCAN can choose the wrong magnetic order, or give one to a crystal that really has none."], "values": {"gap_slope_with_pressure_meV_per_GPa": 13.3, "gap_slope_with_log_volume_eV": -1.33, "least_direct_gap_slope_with_log_volume_eV": -1.34, "log_moment_slope_with_log_volume": 0.02, "hydrostatic_bulk_modulus_GPa": 100}, "structure": {"cell": {"a": 13.265, "b": 3.913, "c": 11.856, "beta": 118.58}, "sites": [["Gd", "4i", 0.1195, 0, 0.4423], ["Gd", "4i", 0.1286, 0, 0.8995], ["Gd", "4i", 0.3442, 0, 0.7932], ["Sb", "4i", 0.3796, 0, 0.3188], ["O", "4i", 0.0632, 0, 0.1969], ["O", "4i", 0.3105, 0, 0.5903], ["O", "4i", 0.338, 0, 0.9869]], "relaxed_in": "r²SCAN", "starting_structure": "a measured one from the Crystallography Open Database"}, "ground_state": {"method": "r²SCAN", "program": "dft", "energy_above_hull_meV_per_atom": 13, "band_gap_eV": 0.79, "band_gap_with_spin_orbit_eV": 0.79, "magnetic_order": "antiferromagnetic"}, "notes_on_the_results": {"notes": ["With 2% less and more volume (steps of 0.02 in ln V), and the shape and atoms relaxed, in the same magnetic order, the pressure changes by +2.08 and −1.92 GPa, which is a bulk modulus of 100 GPa. Each 1% of volume changes a by 0.37%, b by 0.22% and c by 0.40%, and the angles too.", "The r²SCAN gap changes by +25 meV when squeezed and by −29 meV when stretched, so dE/d ln V is −1.33 eV and dE/dP is 13.3 meV per GPa.", "The least direct gap changes by +25 meV when squeezed and by −29 meV when stretched, so its dE/d ln V is −1.34 eV and its dE/dP is 13.4 meV per GPa.", "The integral of the spin density's size, which is 3.05 μB per atom, changes by −0.04% when squeezed and by +0.04% when stretched, so d ln m/d ln V is 0.02.", "The remaining notes are on the crystal's structure and ground state.", "At its size, the gap in r²SCAN is typically 20 to 40% too narrow, by our tests, and can be under half the real one."]}, "run_times": {"this_property": ["r²SCAN relaxation in a fixed cell, 9 runs (28 atoms, 90 k-points, spin-polarised): from 97 s (3 steps) to 2.7 min (5 steps) on 16 vCPUs (AMD EPYC), summing to 20 min.", "r²SCAN single point with band energies, 3 runs (28 atoms, 90 k-points, bands at 39 k-points, spin-polarised): 51 s to 1.8 min each on 16 vCPUs, summing to 4.0 min.", "Together these used 6.3 vCPU-hours."]}}